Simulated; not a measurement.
{"formula": "TiNi", "space_group": "Pm-3m", "property": "relaxed structure and ground state", "method": {"name": "BEEF-vdW", "program": "VASP 6.6.1", "in_general": "The crystal is relaxed with density functional theory in VASP, a plane-wave PAW code, using BEEF-vdW, a nonlocal van der Waals functional that was trained on molecules, solids and surfaces, with spin. DFT starts from a learned potential's guess (PET-MAD or PET-OMat) where that lies near the starting structure, and from the starting structure too where the guess goes far. A few collinear magnetic orders are tried wherever a moment survives, and the relaxation keeps the starting symmetry unless such an order lowers it. All this is at 0 K, for perfectly ordered crystals, without zero-point energy, spin–orbit coupling or a Hubbard U. VASP gives the energies, forces and stresses, and our own optimiser moves the atoms and the cell, with the stress corrected for the finite cutoff."}, "values": {"volume_Å3_per_atom": 13.76, "density_g_per_cm3": 6.43, "formation_energy_eV_per_atom": -0.35, "band_gap_eV": 0.0, "magnetic_order": "none"}, "structure": {"cell": {"a": 3.019}, "sites": [["Ti", "1a", 0, 0, 0], ["Ni", "1b", 0.5, 0.5, 0.5]], "relaxed_in": "BEEF-vdW", "starting_structure": "a calculated one from the Materials Project", "before_relaxation": {"space_group": "Pm-3m", "cell": {"a": 2.988}, "sites": [["Ti", "1a", 0, 0, 0], ["Ni", "1b", 0.5, 0.5, 0.5]]}}, "notes_on_the_results": {"notes": ["Relaxed TiNi: space group Pm-3m, 2 atoms in the primitive cell, 13.76 Å³ per atom, 6.43 g/cm³", "Neighbours: Ti has 8 Ni at 2.61 Å and 6 Ti at 3.02 Å. Ni has 8 Ti at 2.61 Å and 6 Ni at 3.02 Å.", "Formation energy: −0.350 eV per atom, from hcp Ti (space group P6_3/mmc) and ferromagnetic fcc Ni (space group Fm-3m).", "Magnetism: no moments. No lower state came from starting with parallel or opposed spins.", "Band gap (BEEF-vdW): none, so it is a metal. The density of states at the Fermi level, averaged over about 0.1 eV, is 1.44 per eV per atom."]}, "run_times": {"this_calculation": ["VASP, BEEF-vdW single point, 8 runs (light settings): from 13 s (2 atoms, 1,458 k-points, spin-polarised) to 3.7 min (4 atoms, 1,024 k-points, spin-polarised) on 16 vCPUs (AMD EPYC), summing to 6.9 min.", "The learned potential PET-OMat, finite-difference Hessian to precondition DFT's relaxation, 2 runs (2 atoms): 6 to 9 s each on 4 vCPUs (AMD EPYC).", "VASP, BEEF-vdW relaxation, 2 runs (2 atoms, 3 steps): 84 s (13×13×13 k-mesh) and 97 s (4,000 k-points) on 16 vCPUs (AMD EPYC).", "VASP, BEEF-vdW single point with band energies (2 atoms, 1,458 k-points, bands at 140 k-points): 34 s on 16 vCPUs (AMD EPYC).", "Together these used 2.8 vCPU-hours."]}}